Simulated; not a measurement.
{"property": "capture of carriers at a defect's level", "host": "α-quartz SiO₂", "formula": "SiO2", "space_group": "P3_221", "defect": "B on a site of Si next to Hf on a site of Si", "symbol": "B_Si–Hf_Si", "level": "(+1/0)", "series": ["Capture at the levels of B_Si–Hf_Si in α-quartz SiO₂", "Capture at the (+1/0) level of B_Si in α-quartz SiO₂, alone and with a neighbouring defect", "Capture at the (+1/0) level of Hf_Si in α-quartz SiO₂, alone and with a neighbouring defect"], "method": "Every value is calculated by DFT, and not measured, in our plane-wave PAW DFT code. Each is under its method's name: the screened hybrid HSE06; DD-r²SCAN, which is r²SCAN with a share of 1/ε∞ = 0.417 of unscreened exact exchange; the middle-range hybrid HISS; or plain r²SCAN, whose gap is too narrow. The cell has 144 sites, on r²SCAN's lattice, with one mean-value k-point and smooth cutoffs centred on 510 eV (HSE06 and HISS) and 540 eV (DD-r²SCAN and r²SCAN). Each charge's start came from a search of many sites, shapes and spins in r²SCAN and HSE06, on an earlier build. HSE06 relaxed those starts. To find two states that a downhill path joins, one charge's structure is then given the other charge and relaxed. Each method relaxed both states at those spins, and followed each along the line through the minima, with closed shells kept unpolarised. Lower electronic states were searched for at both minima's structures, and not at the other points. The points take a looser SCF tolerance than the default, which moved a test's energy by under 0.2 meV. Where the carrier leaves its orbital on the defect, the difference of the two curves is extended as a straight line. Levels have Kumagai and Oba's correction (Phys. Rev. B 89, 195205), and count from that method's own band edges. The ions beyond the cell are added, as a second vibration that a point charge displaces, to the relaxation energies, Huang–Rhys factors, light, barriers and cross-sections. Cross-sections follow Alkauskas, Yan and Van de Walle (Phys. Rev. B 90, 075202), on each method's anharmonic curves. All take HSE06's electron–phonon coupling with the bands within 26 meV of the edge, uncorrected for the cell's charge, and a point charge's Sommerfeld factor at HSE06's harmonic mean mass. That analysis is by our own code. There is no spin–orbit coupling, dispersion term, vibrational entropy or narrowing of the gap by vibrations.", "lab_check": {"result": "This kind missed most of the marks that were set before it was compared with measurements. Only its levels passed. The figures are HSE06's, mostly for Si, Ge and GaN, and no gate oxide or silicon nitride was checked.", "levels": "Passed in HSE06 and DD-r²SCAN, and missed in the other two. 55 of 57 were found, and missed by 0.13 eV on average (10% of the gap), and by up to 0.67. DD-r²SCAN's missed by 0.13, HISS's by 0.18 and r²SCAN's by 0.28. Differences within a host missed by 0.14 eV, which is 90% of their mean size, though those over 0.2 eV had the right sign in 93% of pairs. The only three in oxides (Ga₂O₃ and ZnO) were all about 0.4 eV too shallow (34 to 71% of their depth). HSE06's gaps of GaN and AlN are 8% too narrow, and the other hybrids' 5 to 16% too wide. Oxides' gaps may be further off.", "relaxation_energies": "Missed. 20 were too large by 0.17 eV on average (53% of the measured mean), as an offset and not a factor, and the other hybrids' were larger still. In GaN about 0.07 eV of that comes from how the measured ones are defined. Changes within a host were good to 28%, and those over 0.1 eV had the right sign in 96% of pairs. Ten phonon energies were 37% too low, largely as they leave out the ions beyond the cell.", "light": "Missed. All 16 energies were too low, by 0.45 eV on average (17%; DD-r²SCAN's missed by 12% and HISS's by 11%) and by up to 1.3 in ZnO, though changes over 0.2 eV within a host all had the right sign. Ten widths in GaN were within 11% on average, but their order was unreliable.", "cross_sections": "Missed badly. 30 of 44 got a value. The 16 that release under three times their relaxation energy were off by a median factor of 10, and by up to 10⁵. The other 14 were off by a median factor of about 6,000, and by up to 10¹⁰ or more, nearly all too low, as were all 7 at attractive centres.", "barriers": "Missed. The cross-sections' own had a value for only 11, which missed by 0.02 eV on average, or as much as their size. Of the 16 classical barriers on the curves, 8 were under 0.1 eV, and the rest were 0.12 to 2.3 eV. So a high barrier or a small cross-section here doesn't show that the real capture is slow."}, "known_error": "A random sample, of 69 levels of 25 defects, was repeated in HSE06 in a cell about twice as large, at one k-point. In gaps over 2 eV the levels moved by 0.3% of the gap on average, the relaxation energies by 1.5% of their mean and the barriers by 5% of theirs. In narrower gaps those were 1.3%, 7% and 27%, the last mostly in a few cases. Cross-sections typically moved under twofold, but at worst by over 10⁵ (in Ge). By the later, fuller set of those repeats, about one in nine distances between the minima, and one in seven Huang–Rhys factors, moved by 10% or more. Searching 26 crossings in all coordinates changed their barriers by about 20% of their mean, and lowered 5 by over 0.1 eV. In a small cell, VASP's HSE06 repeated 172 sums of the two relaxation energies to 0.3% of their mean in the wider gaps, and to 0.5% in the narrower. In one more it ended in another electronic state, and was 55% higher. A barrier that rests on an extended curve is rough. Searching 61 defects again, with three times the random moves, found a lower state at 7 of their 183 stable charges (4%).", "definitions": "Q is the mass-weighted distance along the straight line from the higher charge's minimum (x = 0) to the lower's (x = 1). A charge's relaxation energy is its energy at the other's structure above its own minimum. Its phonon energy is from the cell's curvature along Q about that minimum, and its Huang–Rhys factor counts the phonons in its relaxation. A barrier on the curves is the least classical energy at which the two states meet, with the carrier at its band's edge. Tunnelling or a crossing off the line can make a real activation energy far lower, and a repulsive centre's field adds to it. Marcus's is (released − λ)²/4λ, for the mean relaxation energy λ, where the two are within twofold. A capture is inverted if it releases more than the final charge's relaxation energy. Light's energies are vertical ones, between the level and that band's edge. They're given where they lie in the gap and both charges keep the carrier on the defect, and don't show that it glows. A width is at half height, for a Gaussian. It takes one vibration along the line for all those in the cell, and so is narrower than they would give wherever soft and stiff ones both take part. A cross-section is for direct capture by many phonons alone, into one final structure, and is the coefficient over √(3kT/m), with the density-of-states mass. It leaves out capture through excited or hydrogen-like states, other vibrations, Auger capture and light, so a real one can be far larger. The carrier is taken to be in its band, though many oxides trap holes by themselves. A host's atom between the sites, with an empty site beside it, has sometimes just swung aside by about 1 Å, with its bonds whole. A small v is a vacancy.", "notes_with_values_in_HSE06_unless_they_name_another_method": ["Some of these results are doubtful; see the notes after them."], "band_gap_eV": {"HSE06": 7.82, "DD-r²SCAN": 10.58, "HISS": 8.97, "r²SCAN": 6.61}, "level_above_valence_band_eV": {"HSE06": 0.32, "DD-r²SCAN": 1.8, "HISS": 0.73, "r²SCAN": -0.13}, "distance_between_the_minima_u½Å": {"HSE06": 4.17, "DD-r²SCAN": 7.29, "HISS": 6.89, "r²SCAN": 4.61}, "longest_move_of_an_atom_Å": {"HSE06": 0.45, "DD-r²SCAN": 0.7, "HISS": 0.66, "r²SCAN": 0.54}, "part_of_each_relaxation_energy_from_ions_beyond_the_cell_eV": 0.33, "states": [{"charge": 1, "net_spin_μB": 2, "structure_in_HSE06": "One B lies 0.31 Å from a 4-fold site of Si, with 4 O at 1.37 to 1.48 Å. One Hf lies on a 4-fold site of Si, with 4 O at 1.89 to 2.06 Å. Those two atoms are 3.16 Å apart.", "relaxation_is_a_rough_one_from_an_extended_curve_in": "HSE06, HISS and r²SCAN", "relaxation_energy_eV": {"HSE06": 1.16, "DD-r²SCAN": 1.63, "HISS": 1.42, "r²SCAN": 0.68}, "phonon_energy_meV": {"HSE06": 22, "DD-r²SCAN": 18, "HISS": 17, "r²SCAN": 14}, "Huang_Rhys_factor": {"HSE06": 41.0, "DD-r²SCAN": 74.0, "HISS": 65.0, "r²SCAN": 27.0}}, {"charge": 0, "net_spin_μB": 1, "structure_in_HSE06": "One B lies on a 4-fold site of Si, with 4 O at 1.40 to 1.50 Å. One Hf lies 0.33 Å from a 4-fold site of Si, with 4 O at 1.91 to 2.04 Å. Those two atoms are 2.98 Å apart.", "relaxation_energy_eV": {"HSE06": 1.32, "DD-r²SCAN": 1.96, "HISS": 1.72, "r²SCAN": 0.75}, "phonon_energy_meV": {"HSE06": 24, "DD-r²SCAN": 21, "HISS": 20, "r²SCAN": 16}, "Huang_Rhys_factor": {"HSE06": 44.0, "DD-r²SCAN": 79.0, "HISS": 73.0, "r²SCAN": 28.0}}], "electron_capture": {"reaction": "B_Si–Hf_Si(+1) + e⁻ → B_Si–Hf_Si(0)", "centre": "attractive", "energy_released_eV": {"HSE06": 7.5, "DD-r²SCAN": 8.78, "HISS": 8.25, "r²SCAN": 6.74}, "barrier_rests_on_an_extended_curve_in": "HSE06, HISS and r²SCAN", "barrier_on_the_curves_eV": {"HSE06": "over 2.5", "DD-r²SCAN": "over 2.5", "HISS": "over 2.5", "r²SCAN": "over 2.5"}, "Marcus's_barrier_eV": {"HSE06": "over 2.5", "DD-r²SCAN": "over 2.5", "HISS": "over 2.5", "r²SCAN": "over 2.5"}, "emitted_light_eV": {"HSE06": 6.18, "DD-r²SCAN": 6.82, "HISS": 6.53, "r²SCAN": 5.99}, "its_width_at_0_K_eV": {"HSE06": 0.57, "DD-r²SCAN": 0.57, "HISS": 0.56, "r²SCAN": 0.5}, "absorbed_light_that_frees_the_carrier_eV": {"DD-r²SCAN": 10.41}, "doubts_on_the_cross_section": "In HSE06 the capture releases over three times its relaxation energy, where one vibration gives far too little, and other routes usually take over. An attractive centre often captures much faster through its hydrogen-like states.", "direct_multiphonon_cross_section_at_300_K_cm²": {"HSE06": "under 1e-24", "DD-r²SCAN": "under 1e-24", "HISS": "under 1e-24"}, "in_HSE06": {"coupling_eV_per_u½Å": 0.036, "coupling_taken_at": "B_Si–Hf_Si(+1)", "Sommerfeld_factor_at_300_K": 25.0}}, "hole_capture": {"reaction": "B_Si–Hf_Si(0) + h⁺ → B_Si–Hf_Si(+1)", "centre": "neutral", "energy_released_eV": {"HSE06": 0.32, "DD-r²SCAN": 1.8, "HISS": 0.73, "r²SCAN": -0.13}, "barrier_rests_on_an_extended_curve_in": "HSE06, DD-r²SCAN and r²SCAN", "barrier_on_the_curves_eV": {"DD-r²SCAN": 0.01}, "Marcus's_barrier_eV": {"HSE06": 0.17, "DD-r²SCAN": 0.0, "HISS": 0.11, "r²SCAN": 0.25}, "emitted_light_eV": {"DD-r²SCAN": 0.17}, "absorbed_light_that_frees_the_carrier_eV": {"HSE06": 1.64, "DD-r²SCAN": 3.76, "HISS": 2.45, "r²SCAN": 0.62}, "direct_multiphonon_cross_section_at_300_K_cm²": {"HSE06": 6.8e-18, "DD-r²SCAN": 6.4e-15, "HISS": 7.3e-17}, "its_range_among_the_hybrids_in_decades": 3.0, "in_HSE06": {"coupling_eV_per_u½Å": 0.0057, "coupling_taken_at": "B_Si–Hf_Si(+1)", "Sommerfeld_factor_at_300_K": 1.0, "coefficient_at_300_K_cm³_per_s": 3.9e-11, "cross_section_cm²": {"150 K": 5.7e-19, "450 K": 2e-17}, "its_activation_energy_near_300_K_eV": 0.08}}, "agreement_between_methods": {"the_level_lies": {"in the gap's lower half": "HSE06, DD-r²SCAN and HISS", "outside the gap": "r²SCAN"}, "the_lower_barrier_on_the_curves_is": {"the hole's": "HSE06, DD-r²SCAN, HISS and r²SCAN"}, "the_electron's_capture_is": {"inverted": "HSE06, DD-r²SCAN, HISS and r²SCAN"}, "the_hole's_capture_is": {"not inverted": "HSE06, HISS and r²SCAN", "inverted": "DD-r²SCAN"}, "range_of_λ_among_the_hybrids_as_percent_of_its_mean": 36}, "atoms_in_HSE06": {"orbital_that_takes_the_carrier": "By Löwdin's projections at x = 0.5 and one k-point, which can make like atoms differ, it has 42% on O4 (mostly p), 18% on O2 (mostly p), 12% on O3 (mostly p), 6% on O8 (mostly p) and 5% on O1 (mostly p), and 2% on the half of the atoms that is furthest from the defect.", "bonds_and_near_distances_that_change_most_Å_from_+1_to_0": ["O1–Hf1 3.462 → 2.904", "O2–O4 2.15 → 2.38", "Si1–O4 1.691 → 1.598", "O4–B1 1.479 → 1.397", "O1–B1 1.373 → 1.445", "O3–Si2 1.691 → 1.646", "O2–B1 1.437 → 1.472"], "columns": "atom | place at x = 0, in Å from the defect's middle | move to x = 1, in Å | moments at x = 0 and 1, in μB | Bader charges likewise", "nearest_atoms": ["B1 | -0.39 1.18 0.98 | -0.14 -0.15 -0.03 | 0.03 0.01 | 2.46 2.46", "Hf1 | 0.39 -1.18 -0.98 | 0.05 0.09 0.07 | 0.03 0.03 | 2.73 2.74", "O1 | 0.92 1.28 1.40 | -0.02 -0.38 -0.24 | 0.03 0.00 | -1.64 -1.65", "O2 | -0.78 0.20 0.00 | -0.20 -0.06 -0.13 | 0.59 0.53 | -1.06 -1.07", "O3 | -0.86 2.29 0.14 | 0.05 -0.08 -0.07 | 0.54 0.38 | -1.18 -1.33", "O4 | -1.31 0.70 2.03 | 0.04 0.17 0.09 | 0.59 0.01 | -1.13 -1.65", "O5 | -0.57 -2.60 -1.79 | 0.03 0.10 0.03 | 0.01 0.00 | -1.47 -1.49", "O6 | 1.58 -1.95 0.28 | 0.02 -0.01 0.05 | 0.01 0.00 | -1.47 -1.49", "O7 | 1.53 -0.53 -2.35 | 0.04 0.02 0.02 | 0.01 0.01 | -1.48 -1.49", "Si1 | -2.91 0.81 2.57 | 0.11 0.06 0.01 | 0.02 0.00 | 3.34 3.34", "Si2 | -1.83 2.98 -1.07 | 0.04 -0.07 0.01 | 0.02 0.02 | 3.34 3.34", "O8 | -2.77 1.91 3.71 | -0.14 0.06 0.06 | 0.06 0.00 | -1.63 -1.67", "O9 | 2.10 1.90 3.67 | -0.11 0.04 -0.23 | 0.00 0.00 | -1.67 -1.67"]}, "curves_in_HSE06": {"columns": "x | Q in u½Å | the cell's energy in eV above its own minimum, of B_Si–Hf_Si(+1) | of B_Si–Hf_Si(0). Brackets mark a point that the curve leaves out, as one charge's electrons are changing their state there or before it, and a dash one that wasn't obtained.", "points": ["-1.46 | -6.08 | 2.609 | –", "-1.09 | -4.56 | 1.413 | –", "-0.74 | -3.09 | 0.619 | (2.556)", "-0.40 | -1.66 | 0.169 | 1.747", "0.00 | 0.00 | 0.000 | 0.985", "0.25 | 1.04 | 0.057 | 0.584", "0.50 | 2.08 | 0.209 | 0.270", "0.75 | 3.12 | (0.403) | 0.070", "1.00 | 4.17 | (0.546) | 0.000", "1.36 | 5.65 | (0.756) | 0.156", "1.69 | 7.06 | – | 0.627", "2.01 | 8.38 | – | 1.438", "2.31 | 9.64 | – | 2.652"]}, "host_crystal": {"primitive_cell_Å": ["4.9192 0.0000 0.0000", "-2.4596 4.2602 0.0000", "0.0000 0.0000 5.4160"], "supercell_matrix": [[-2, 1, 0], [-2, -3, 0], [2, 1, 2]], "nearest_image_Å": 13, "means_over_directions_in_r²SCAN": {"optical_permittivity": 2.4, "static_permittivity": 4.5, "mean_longitudinal_optical_phonon_meV": 124}, "masses_of_one_band_and_valley_in_HSE06": {"electron": {"density_of_states": 0.49, "harmonic_mean": 0.49}, "hole": {"density_of_states": 4.2, "harmonic_mean": 3.0}}}, "notes_on_the_results": {"notes_with_values_in_HSE06_unless_they_name_another_method": ["This B_Si–Hf_Si(+1) lies 0.04 eV above the lowest that was found at that charge. The level between the two charges' lowest states is at 0.37 eV from the valence band's edge.", "The search for starts, in HSE06 or r²SCAN, met a state well under its own lowest B_Si–Hf_Si(+1), at this charge or another, in which the host had rearranged further or another defect had formed. That state wasn't taken as a start.", "In DD-r²SCAN and HISS an atom moves by over 0.6 Å, so one straight vibration describes the change only roughly.", "In r²SCAN an atom ended over 0.25 Å from its start, so the values are for another structure than HSE06's.", "In r²SCAN the level lies outside the gap, so one of the two charges would give up its carrier to a band.", "A level that involves a strongly relaxed state can depend on the cell. "]}, "run_times": ["HSE06 relaxation and search for lower electronic states in our DFT code, 3 runs (144 atoms): 30 to 38 s each on one H100.", "HSE06 in our DFT code: both charges' relaxations, the points of both curves, and the searches for lower electronic states (144 atoms): 183 s on one H100.", "HSE06 relaxation of the perfect supercell, and band edges in the primitive cell, in our DFT code (144 atoms): 15 s on one H200.", "HSE06 electron–phonon couplings with the band edges in our DFT code (144 atoms): 83 s on one H100.", "DD-r²SCAN in our DFT code: both charges' relaxations, the points of both curves, and the searches for lower electronic states (144 atoms): 360 s on one H100.", "DD-r²SCAN relaxation of the perfect supercell, and band edges in the primitive cell, in our DFT code (144 atoms): 14 s on one H200.", "HISS in our DFT code: both charges' relaxations, the points of both curves, and the searches for lower electronic states (144 atoms): 299 s on one H100.", "HISS relaxation of the perfect supercell, and band edges in the primitive cell, in our DFT code (144 atoms): 24 s on one H200.", "r²SCAN in our DFT code: both charges' relaxations, the points of both curves, and the searches for lower electronic states (144 atoms): 845 s on 32 vCPUs (AMD EPYC 9755).", "r²SCAN relaxation of the perfect supercell, and band edges in the primitive cell, in our DFT code (144 atoms): 10 s on 32 vCPUs (AMD EPYC)."]}